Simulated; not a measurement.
{"formula": "Ba3Lu2OsO9", "space_group": "P-3m1", "property": "band gap", "method": {"name": "HSE06, without phonons or spin–orbit coupling", "program": "dft", "known_error": "In our one test on a magnet of a 4d or 5d metal HSE06's gap was about 2 eV wider than the measured one, and in 44 magnetic insulators of 3d metals it missed by 0.7 eV on average."}, "notes": ["The least direct gap is taken within one spin.", "HSE06's band edges were sought on its k-mesh, at points where the ground state's bands lie at or near their edges, and where its own levels pointed to a narrower gap. So a place that symmetry doesn't fix is usually taken from those bands, and is only rough.", "HSE06 with spin–orbit coupling isn't set up here for magnets.", "Spin–orbit coupling, which is left out, may change this gap.", "Coordinates of k are in the reciprocal axes of the conventional cell.", "The remaining notes are on the crystal's structure and ground state.", "Without a U, r²SCAN can turn an insulating oxide or halide with moments into a metal.", "The magnetic orders were compared without spin–orbit coupling, which is strong on Os, and can change which is lowest.", "r²SCAN can give a metal moments that are too large, or that the real one lacks, and can choose the wrong order."], "caution": "Some of these results are doubtful; see the notes after them.", "structure": {"cell": {"a": 5.948, "c": 7.269}, "sites": [["Ba", "1a", 0, 0, 0], ["Ba", "2d", "1/3", "2/3", 0.3192], ["Lu", "2d", "1/3", "2/3", 0.8315], ["Os", "1b", 0, 0, 0.5], ["O", "3e", 0.5, 0, 0], ["O", "6i", 0.154, 0.846, 0.6506]], "relaxed_in": "r²SCAN", "starting_structure": "a guess, made by putting other elements into another crystal's structure, and relaxing or resizing it with learned potentials"}, "values": {"band_gap_eV": 0.91, "gap_type": "indirect", "valence_top_at": "near k = (0.4, 0, 0.5)", "conduction_bottom_at": "Γ", "least_direct_gap_eV": 1.14, "least_direct_gap_at": "near k = (0.4, 0, 0.5)", "band_gap_with_spin_orbit_eV": null}, "ground_state": {"method": "r²SCAN", "program": "dft", "energy_above_hull_meV_per_atom": 0, "band_gap_eV": 0.0, "band_gap_with_spin_orbit_eV": 0.0, "magnetic_order": "ferromagnetic", "kind_of_order_is_decided_in_this_method": false}, "notes_on_the_results": {"notes": ["Both edges belong to the majority spin.", "HSE06's state is the lower of two that were found with the d or f orbitals filled differently, by 14 meV per atom.", "HSE06 can hold up moments and open a false gap in a compound of a 4d or 5d metal that is really a metal, as many ruthenates and molybdates are.", "The structure was relaxed as a metal's, since r²SCAN leaves it no gap.", "The remaining notes are on the crystal's structure and ground state.", "The magnetic order is undecided, since the lowest states are too close to rank with confidence.", "The Os ions lie on a symmetry axis and, by a rough count from the net moment, may have their d level partly filled. Uniform strains that split it led to no clearly lower state, but no run started from a Jahn–Teller distortion that alternates from ion to ion. So r²SCAN could have missed a gap that needs such a distortion, or an order of the orbitals or charges.", "The ground state's Fermi level lies about 0.2 eV below a gap of about 0.5 eV, with 1 hole between them for every 15 atoms.", "Spin–orbit coupling takes the ground state's density of states at the Fermi level from 0.40 to 0.26 per eV per atom."]}, "run_times": {"this_property": ["HSE06 single point with band energies (15 atoms, 100 k-points, bands at 7 k-points, spin-polarised): 12 min on 16 vCPUs (Intel Xeon).", "PBEsol+U single point (15 atoms, 18 k-points, spin-polarised): 12 s on 4 vCPUs (AMD EPYC).", "PBEsol+U search for the lowest filling of the orbitals (15 atoms, 18 k-points, spin-polarised, light settings): 68 s on 4 vCPUs (AMD EPYC).", "PBEsol+U single point, 3 runs (15 atoms, 18 k-points, spin-polarised): 8 to 13 s each on 4 vCPUs (AMD EPYC), summing to 33 s.", "HSE06 single point with band energies (15 atoms, 100 k-points, bands at 7 k-points, spin-polarised): 95 s on 32 vCPUs (AMD EPYC).", "Together these used 4.2 vCPU-hours."]}}